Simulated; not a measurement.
{"formula": "Rb3AuI2", "space_group": "Immm", "property": "orbital make-up of the electronic states", "method": {"name": "r²SCAN+rVV10, with Löwdin's projections of the states", "program": "our DFT code", "known_error": "In our tests on 61 crystals, our DFT code and VASP agreed within 0.05 eV on a centre and 1 point on a share nine times in ten, but another choice of orbitals often changes a share by 10 to 60% of itself, and typically moves a centre by 0.1 eV, or by 0.3 for an early metal's d and 0.7 for a metal's p."}, "notes": ["Our DFT code projects the states on free atoms' orbitals, made orthogonal by Löwdin's method, and our own script averages over energy, so counts and shares are approximate.", "A shell's centre is the mean energy of the middle 80% of its filled states, over all its element's atoms, and its marks are the means around their 10% and 90% points. Its count includes its share of the bonds, so a formally empty shell has one too.", "Energies are from the valence-band top, and states are counted down to −12 eV, or −17 for Rb 4p and I 5p. A shell may have gaps between its marks, so its centre is a mean and needn't be a level. Weight in a distant band can pull a mark far out, and the centre too.", "The shares of the highest filled and the lowest empty state are means over any states that are degenerate with them. Those within 0.3 eV can differ, since a flatter band nearby can outweigh that state.", "These states are calculated without spin–orbit coupling, which would split Au 5d, I 5p and Rb 4p.", "The remaining notes are on the crystal's structure and ground state.", "In our tests on compounds of Rh, Ir, Pd, Pt or Au with oxygen or a halogen, the gap in r²SCAN+rVV10 was typically 30 to 50% narrower than HSE06's, which may itself be too wide."], "caution": "Some of these results are doubtful; see the notes after them.", "values": {"filled_shells": {"Rb 4p": {"electrons_per_atom": 6.0, "centre_eV": -9.81, "lower_mark_eV": -9.9, "upper_mark_eV": -9.7}, "Au 5d": {"electrons_per_atom": 10.0, "centre_eV": -0.96, "lower_mark_eV": -1.1, "upper_mark_eV": -0.8}, "I 5p": {"electrons_per_atom": 5.7, "centre_eV": -0.93, "lower_mark_eV": -1.3, "upper_mark_eV": -0.6}}, "shares_within_0.3_eV_of_the_valence_band_top_percent": {"I 5p": 15, "Au 5d": 1, "the rest": 84}, "shares_within_0.3_eV_of_the_conduction_band_bottom_percent": {"I 5p": 4, "the rest": 96}, "shares_of_the_highest_filled_state_percent": {"the rest": 100}, "shares_of_the_lowest_empty_state_percent": {"I 5p": 5, "the rest": 95}}, "structure": {"cell": {"a": 5.057, "b": 7.183, "c": 15.192}, "sites": [["Rb", "2a", 0, 0, 0], ["Rb", "4i", 0, 0, 0.3428], ["Au", "2d", 0.5, 0, 0.5], ["I", "4j", 0.5, 0, 0.1698]], "relaxed_in": "r²SCAN+rVV10", "starting_structure": "a calculated one, made by putting other elements into a structure from the Materials Project or the Crystallography Open Database and relaxing it with the learned potential PET-OMat"}, "ground_state": {"method": "r²SCAN+rVV10", "program": "our DFT code", "energy_above_hull_meV_per_atom": 45, "magnetic_order": "none"}, "notes_on_the_results": {"notes": ["The highest energy at which Rb 4p holds most of the states is −9.56 eV, and the next band begins 7.95 eV above that.", "The rest of the states lies in shells that aren't named, such as most elements' outer s, or in no orbital, as between the atoms. At the valence-band top and conduction-band bottom it is so large that the named shells are a poor description. Most metals' empty p shells aren't projected on, so their neighbours' counts and shares take in part of that weight."]}, "run_times": {"this_property": ["Our DFT code, r²SCAN+rVV10 single point with density of states (6 atoms, 6×6×6 k-mesh, 12×12×12 k-mesh for the density of states): 22 s on 16 vCPUs (AMD EPYC)."]}}